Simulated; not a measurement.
{"formula": "KAgMoBr6", "space_group": "C2/c", "property": "electric field gradients and quadrupole couplings", "method": {"name": "r²SCAN+U+rVV10 (U = 2.7 eV on Mo)", "program": "dft", "known_error": "In our tests on 74 crystals, none a known magnet or with a U, 83 quadrupole couplings lay typically 10% from the measured ones, but small ones can be far off, and in four salts with nearly degenerate d orbitals Fe's Mössbauer splittings were mostly 1.6 to 3 times too large."}, "notes": ["The gradients are for atoms at rest. Vzz is the tensor's principal value of largest size. A coupling is the size of eQVzz/h, for the isotope's tabulated quadrupole moment Q (Stone, IAEA, INDC(NDS)-0833, 2021). A site's number counts its element's sites in the structure's order.", "The gradients are those of the magnetic state, whose order, uneven filling of the orbitals or slight distortion can give a site a gradient or an asymmetry that the structure's symmetry forbids. Where it makes a site's atoms differ, the largest is given. An NQR line leaves out the hyperfine field of that order, which would split it.", "The remaining notes are on the crystal's structure and ground state.", "r²SCAN+U+rVV10 can choose the wrong magnetic order, or give one to a crystal that really has none."], "caution": "The crystal's structure or ground state is in some doubt; see the notes after the results.", "structure": {"cell": {"a": 7.112, "b": 11.626, "c": 14.016, "beta": 92.12}, "sites": [["K", "4a", 0, 0, 0], ["Ag", "4e", 0, 0.3239, 0.25], ["Mo", "4e", 0, 0.6598, 0.25], ["Br", "8f", 0.1287, 0.4911, 0.3614], ["Br", "8f", 0.1595, 0.1961, 0.8672], ["Br", "8f", 0.1936, 0.1666, 0.3481]], "relaxed_in": "r²SCAN+U+rVV10 (U = 2.7 eV on Mo)", "starting_structure": "a calculated one from the Alexandria database"}, "values": {"sites": {"K": {"Vzz_1e21_V_per_m2": -1.16, "asymmetry": 0.12, "isotope": "39K", "quadrupole_coupling_size_MHz": 1.68, "highest_NQR_line_MHz": 0.844}, "Ag": {"Vzz_1e21_V_per_m2": -9.1, "asymmetry": 0.06}, "Mo": {"Vzz_1e21_V_per_m2": 2.29, "asymmetry": 0.04, "isotope": "95Mo", "quadrupole_coupling_size_MHz": 1.22, "highest_NQR_line_MHz": 0.365}, "Br1": {"Vzz_1e21_V_per_m2": -27.2, "asymmetry": 0.37, "Vzz_axis": "at 87° to its shortest bond (to Ag)", "isotope": "79Br", "quadrupole_coupling_size_MHz": 203, "highest_NQR_line_MHz": 104}, "Br2": {"Vzz_1e21_V_per_m2": 23.6, "asymmetry": 0.28, "Vzz_axis": "towards a neighbouring Mo", "isotope": "79Br", "quadrupole_coupling_size_MHz": 176, "highest_NQR_line_MHz": 89.4}, "Br3": {"Vzz_1e21_V_per_m2": -29.1, "asymmetry": 0.49, "Vzz_axis": "at 89° to its shortest bond (to Mo)", "isotope": "79Br", "quadrupole_coupling_size_MHz": 217, "highest_NQR_line_MHz": 113}}}, "ground_state": {"method": "r²SCAN+U+rVV10", "program": "dft", "energy_above_hull_meV_per_atom": 59, "magnetic_order": "antiferromagnetic"}, "notes_on_the_results": {"notes": ["By Löwdin's projections, Br1's p orbital along the axis of Vzz holds 1.96 electrons, and the two across it 1.73 each on average; Br2's p orbital along the axis of Vzz holds 1.68 electrons, and the two across it 1.91 each on average; Br3's p orbital along the axis of Vzz holds 1.96 electrons, and the two across it 1.72 each on average. These counts move charge from anions to cations, so they compare only between sites with like neighbours, and to about 0.03 electron. In our tests such counts followed large changes of a gradient, but not always those of about 10%.", "The remaining notes are on the crystal's structure and ground state.", "The crystal's relaxation began in space group P-31c with 18 atoms in the primitive cell, and didn't keep that symmetry.", "Against the structure on which the magnetic orders were first compared, the lowest one's relaxation strains the crystal by up to 3.9% and shifts atoms by up to 0.24 Å.", "The electrons with a U may settle in several states, and this is the lowest that a search found in this cell.", "The gap in r²SCAN+U+rVV10 may be too narrow, but a U on Mo or W can also open a gap in a crystal that is really a metal."]}, "run_times": {"this_property": ["r²SCAN+U+rVV10 single point with electric field gradients (36 atoms, 96 k-points, spin-polarised): 2.3 min on 16 vCPUs (Intel Xeon).", "r²SCAN+U+rVV10 single point (36 atoms, 96 k-points, spin-polarised): 5.6 min on 16 vCPUs (Intel Xeon).", "Together these used 2.1 vCPU-hours."]}}